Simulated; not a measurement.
{"formula": "TmCoSi", "space_group": "Pnma", "property": "altermagnetism and spin splitting", "method": {"name": "r²SCAN", "program": "Our DFT code and BoltzTraP2 26.3.1", "known_error": "Its classing of a given order agreed with a second analysis for all 137 antiferromagnets in our tests, and r²SCAN overstated the largest splitting by 40% in the one metal that we set against photoemission (Yang et al., arXiv:2405.12575)."}, "notes": ["A mean splitting is over a k-mesh with points where symmetry allows no splitting, which in our tests made it typically 5% too low, and can hide most of a small one.", "The class leaves out the moments of the 4f electrons that are held in the core, and so holds only while those have no order of their own.", "The remaining notes are on the crystal's structure and ground state.", "A real form can lie above another if it is made at high pressure or temperature. DFT can also misrank two forms, as r²SCAN puts rutile above anatase, and hcp Co above bcc.", "Tm is calculated as trivalent, with its 4f electrons held in the core, so their moment and levels are left out. Its PAW file is pslibrary's, regenerated with an added f projector that was set by agreement with VASP.", "r²SCAN puts the magnetic metals Cr, Fe and Co too low in energy beside many of their compounds, so one that has been made can seem unstable, most of all where that element is among its competing phases.", "r²SCAN can give a metal moments that are too large, or that the real one lacks, and can choose the wrong order."], "caution": "Some of these results are doubtful; see the notes after them.", "values": {"is_altermagnet_without_4f_moments": true, "largest_spin_moment_within_a_sphere_without_4f_moments_μB": 0.91, "wave_type": "d", "mean_splitting_in_the_top_1_eV_of_filled_states_eV": 0.043, "mean_splitting_in_the_bottom_1_eV_of_empty_states_eV": 0.058, "largest_splitting_in_those_filled_states_eV": 0.246, "largest_spin_polarisation_of_a_current_percent": 17, "is_clearly_below_other_sorts_of_order": false, "best_other_order_less_best_altermagnet_meV_per_magnetic_atom": 3.8}, "structure": {"cell": {"a": 6.755, "b": 4.142, "c": 6.869}, "sites": [["Tm", "4c", 0.0173, 0.25, 0.194], ["Co", "4c", 0.3462, 0.25, 0.9327], ["Si", "4c", 0.1969, 0.25, 0.6035]], "relaxed_in": "r²SCAN", "starting_structure": "a calculated one from the Materials Project"}, "ground_state": {"method": "r²SCAN", "program": "our DFT code", "energy_above_hull_meV_per_atom": 9, "magnetic_order_without_4f_moments": "antiferromagnetic"}, "notes_on_the_results": {"notes": ["In the calculated order, spins are parallel out to 4.14 Å, and opposed in all of the Co–Co pairs at 4.21 Å and in none at 5.20 Å. The real crystal's pattern can be another.", "It is an altermagnet, of d-wave type. No translation or inversion takes one spin's atoms to the other's, but a twofold screw rotation does. So the two spins' bands are split, with a sign that changes across two surfaces through Γ. Of the orders that were searched, the best that isn't an altermagnet lies within 4 meV per Co of it, which is too close to rank. That compares the best order of each sort on the structure and k-points of the search's rougher runs, and so leaves out what each gains by relaxing. An order that alternates from cell to cell is no altermagnet. For each of the 7 distinct ways to double the cell, the one that is most like this order was also run, with no atom moved from this order's own relaxed structure. The lowest of those, which alternates across the (011) planes, lies 12 meV per Co higher. The energy that is given for the best other order counts the lowest of the doubled cells too.", "The splittings leave out spin–orbit coupling, and are between each band and the same band of the other spin at its k-point. The largest splitting found in the top 1 eV of the filled states is 0.25 eV, between −0.17 and +0.07 eV from the Fermi level, at a point near k = (0.36, 0.14, 0.21). Bands are paired in order of energy, which understates a splitting where they cross. By BoltzTraP2, at 300 K and with one relaxation time for both spins, a current is polarised by up to 17%, one way roughly along [2 0 3] and the other way roughly along [2 0 −3]. Here k is in the reciprocal axes of the conventional cell.", "The remaining notes are on the crystal's structure and ground state.", "The crystal lies 9 meV per atom above another structure of this formula, one built by analogy with a form of TbCoSi, in space group P4/nmm."]}, "run_times": {"this_property": ["BoltzTraP2, band interpolation and Boltzmann transport for one spin (12 atoms, 7 bands, 300 irreducible k-points): 2 s on 16 vCPUs (AMD EPYC).", "Our DFT code, r²SCAN single point, 9 runs (spin-polarised): from 15 s (12 atoms, 192 k-points) to 47 s (24 atoms, 96 k-points) on 16 vCPUs (AMD EPYC), summing to 4.3 min.", "Together these used 69 vCPU-minutes."]}}